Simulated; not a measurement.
{"formula": "BaAu2VSe4", "space_group": "I222", "property": "band gap", "method": {"name": "HSE06, without phonons or spin–orbit coupling", "program": "dft", "known_error": "In our tests on 44 magnetic insulators of 3d metals, HSE06 missed the measured gap, mostly an edge of absorption, by 0.7 eV on average, and was usually too wide."}, "notes": ["Whether the gap is direct is judged in the zone of the magnetic cell, which is twice as large as the crystal's primitive cell and folds its bands.", "HSE06 can open a false gap in a magnetic chalcogenide, pnictide or intermetallic compound of V, Cr, Fe, Co or Ni that is really a metal, or make a real gap far too wide: in one of our tests three times the measured one.", "HSE06 with spin–orbit coupling isn't set up here for magnets.", "Spin–orbit coupling, which is left out, may change this gap.", "The remaining notes are on the crystal's structure and ground state.", "r²SCAN+rVV10 can give a metal moments that are too large, or that the real one lacks, and can choose the wrong order."], "caution": "The crystal's structure or ground state is in some doubt; see the notes after the results.", "structure": {"cell": {"a": 6.542, "b": 7.869, "c": 8.358}, "sites": [["Ba", "2a", 0, 0, 0], ["Au", "4j", 0, 0.5, 0.1686], ["V", "2c", 0, 0, 0.5], ["Se", "8k", 0.1929, 0.18, 0.3316]], "relaxed_in": "r²SCAN+rVV10", "starting_structure": "a calculated one from the Open Quantum Materials Database"}, "values": {"band_gap_eV": 0.47, "gap_type": "direct", "least_direct_gap_eV": 0.47, "band_gap_with_spin_orbit_eV": null}, "ground_state": {"method": "r²SCAN+rVV10", "program": "dft", "energy_above_hull_meV_per_atom": 84, "band_gap_eV": 0.0, "band_gap_with_spin_orbit_eV": 0.0, "magnetic_order": "antiferromagnetic", "kind_of_order_is_decided_in_this_method": false}, "notes_on_the_results": {"notes": ["The remaining notes are on the crystal's structure and ground state.", "The magnetic order is undecided, since the lowest states are too close to rank with confidence.", "The ground state's bands, in r²SCAN+rVV10, touch or overlap only slightly, and that functional can close a real gap."]}, "run_times": {"this_property": ["HSE06 single point with band energies, 3 runs (16 atoms, 32 k-points, bands at 5 k-points, spin-polarised): 74 s to 4.8 min each on 32 vCPUs, summing to 11 min.", "PBEsol+U single point, 4 runs (16 atoms, 9 k-points, spin-polarised): 16 to 51 s each on 4 vCPUs (Intel Xeon), summing to 2.4 min.", "PBEsol+U search for the lowest filling of the orbitals (16 atoms, 9 k-points, spin-polarised, light settings): 4.6 min on 4 vCPUs (Intel Xeon).", "Together these used 6.2 vCPU-hours."]}}